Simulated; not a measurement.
{"formula": "Sr4Rh2HfO9", "space_group": "P321", "property": "relaxed structure and formation energy", "method": {"name": "r²SCAN", "program": "dft", "known_error": "On oxides and halides in our tests, it missed measured formation enthalpies by 0.07 eV per atom and volumes by 1% on average. Its competing phases and elements may have used any of our builds. Put on one zero, their energies agreed within 0.13 meV per atom in nine of ten, but about one magnetic run in fifty ended in another state."}, "notes": ["A learned potential took the relaxation's first steps, and DFT finished it. No distortion of lower symmetry was looked for, except any that an order of spins or orbitals brings, so the crystal may be unstable against one.", "The values with spin–orbit coupling rest on a further run, with no atom moved. All the others leave it out.", "The hull is built from a list of measured and predicted phases of these elements, in the same method. Most of those were relaxed by a learned potential and then loosely by DFT, which in a few left the potential's cell as it was.", "In our tests the cohesive energies of 22 transition metals missed by 0.4 eV per atom on average, and a compound carries its elements' errors in proportion.", "A label such as Sr1 counts that element's sites, in the structure's order.", "The formation energy is relative to fcc Sr (ferromagnetic in r²SCAN, unlike the real metal; the moments lower that metal by about 8 meV per Sr atom), fcc Rh, hcp Hf and O₂ molecules.", "Our list of phases has no other structure of this formula, so none was compared.", "In our tests on compounds of Rh, Ir, Pd, Pt or Au with oxygen or a halogen, the gap in r²SCAN was typically 30 to 50% narrower than HSE06's, which may itself be too wide."], "values": {"formation_energy_eV_per_atom": -2.616, "energy_above_hull_meV_per_atom": 0, "cohesive_energy_eV_per_atom": 5.74, "band_gap_eV": 2.36, "gap_is_direct": false, "least_direct_gap_eV": 2.41, "density_g_per_cm3": 6.61, "volume_Å3_per_atom": 13.8, "magnetic_order": "none", "formation_energy_with_spin_orbit_eV_per_atom": -2.617, "band_gap_with_spin_orbit_eV": 2.33, "least_direct_gap_with_spin_orbit_eV": 2.33, "dimensions_of_bonding": 3, "is_polar": false, "nearest_neighbours_Å": {"Rh–O": 2.03, "Hf–O": 2.08, "Sr–O": 2.41}, "neighbours": {"Sr1": "8 O at 2.44 to 2.72 Å", "Sr2": "10 O (6 at 2.60 to 2.70 and 4 at 3.09 to 3.21 Å)", "Sr3": "9 O at 2.41 to 3.15 Å and 1 Rh at 3.16 Å", "Rh1, Rh2 and Rh3": "6 O at 2.03 to 2.08 Å [RhO₆ octahedron, angles 80 to 99°]", "Hf1 and Hf2": "6 O at 2.08 to 2.13 Å [HfO₆ trigonal prism]", "O1 and O3": "2 Rh at 2.04 to 2.08 Å (82 to 84° apart) and 4 Sr at 2.57 to 2.70 Å", "O2 and O4": "1 Rh at 2.06 Å, 1 Hf at 2.11 to 2.13 Å (Rh–O–Hf 82°) and 4 Sr at 2.44 to 3.09 Å", "O5": "1 Rh at 2.03 Å, 1 Hf at 2.08 Å (Rh–O–Hf 82°) and 4 Sr (2 at 2.41 to 2.68 and 2 at 3.15 to 3.21 Å)"}, "shortest_distances_of_other_pairs_Å": {"Rh–Hf": 2.7, "Rh–Rh": 2.72, "Sr–Sr": 3.48, "Sr–Hf": 3.57}, "lowest_mixture_of_other_formulas": [{"formula": "Sr6Rh5O15", "space_group": "R32", "share_of_atoms": 0.406, "formation_energy_eV_per_atom": -1.992, "structure_is_from": "the Materials Project"}, {"formula": "SrHfO3", "space_group": "Pnma", "share_of_atoms": 0.312, "formation_energy_eV_per_atom": -3.652, "structure_is_from": "the Materials Project"}, {"formula": "Sr4RhO6", "space_group": "R-3c", "share_of_atoms": 0.258, "formation_energy_eV_per_atom": -2.512, "structure_is_from": "the Materials Project"}, {"formula": "Rh", "share_of_atoms": 0.023}], "energy_above_that_mixture_meV_per_atom": -18}, "structure": {"cell": {"a": 9.681, "c": 8.161}, "sites": [["Sr", "3e", 0.3694, 0, 0], ["Sr", "3f", 0.3219, 0, 0.5], ["Sr", "6g", 0.0363, 0.7006, 0.7476], ["Rh", "2c", 0, 0, 0.3333], ["Rh", "2d", "1/3", "2/3", 0.5694], ["Rh", "2d", "1/3", "2/3", 0.9029], ["Hf", "1a", 0, 0, 0], ["Hf", "2d", "1/3", "2/3", 0.2389], ["O", "3f", 0.8428, 0, 0.5], ["O", "6g", 0.0036, 0.1646, 0.1717], ["O", "6g", 0.1609, 0.5153, 0.7363], ["O", "6g", 0.179, 0.6836, 0.0641], ["O", "6g", 0.188, 0.6937, 0.4086]], "relaxed_in": "r²SCAN", "before_relaxation": {"source": "a guess, made by putting other elements into another crystal's structure, and relaxing or resizing it with learned potentials", "space_group": "P321", "cell": {"a": 9.705, "c": 8.131}, "sites": [["Sr", "3e", 0.3697, 0, 0], ["Sr", "3f", 0.3229, 0, 0.5], ["Sr", "6g", 0.0362, 0.701, 0.7474], ["Rh", "2c", 0, 0, 0.3345], ["Rh", "2d", "1/3", "2/3", 0.5725], ["Rh", "2d", "1/3", "2/3", 0.903], ["Hf", "1a", 0, 0, 0], ["Hf", "2d", "1/3", "2/3", 0.2405], ["O", "3f", 0.843, 0, 0.5], ["O", "6g", 0.003, 0.1639, 0.1718], ["O", "6g", 0.1598, 0.5153, 0.7376], ["O", "6g", 0.1796, 0.6834, 0.0652], ["O", "6g", 0.1894, 0.6953, 0.4107]]}}, "notes_on_the_results": {"notes": ["Through its 8 O, Sr1 shares faces with 4 Sr and 2 Rh, edges with 4 Sr and 3 Hf, and corners with 4 Sr and 4 Rh. Through its 10 O, Sr2 shares faces with 6 Sr and 4 Rh, edges with 2 Sr and 2 Hf, and corners with 6 Sr, 2 Rh and 2 Hf. Through its 9 O, Sr3 shares faces with 6 Sr and 3 Rh, edges with 2 Sr and 2 Hf, and corners with 4 Sr, 3 Rh and 2 Hf. Through its 6 O, each Rh shares faces with 6 Sr, 1 Rh and 1 Hf, and corners with 6 Sr. Through its 6 O, each Hf shares faces with 2 Rh, edges with 9 Sr, and corners with 6 Sr.", "The relaxed crystal is itself among the listed phases, one built by analogy with a form of Sr₄FeRh₂O₉.", "No moments survive from a start with parallel spins.", "The band gap is indirect, from Γ to L. The least direct gap lies at L."]}, "run_times": {"relaxation_and_ground_state": ["The learned potential PET-MAD, first guess at the structure, which DFT may not use (48 atoms): 16 s on 4 vCPUs (Intel Xeon).", "r²SCAN single point, 2 runs (48 atoms): 23 s (18 k-points, spin-polarised) and 23 s (80 k-points) on 16 vCPUs (AMD EPYC).", "r²SCAN single point (48 atoms, 12 k-points): 29 s on 4 vCPUs (AMD EPYC).", "r²SCAN relaxation (48 atoms, 18 k-points, 5 steps): 20 s on 16 vCPUs (AMD EPYC).", "r²SCAN single point with band energies, 2 runs (48 atoms, 18 k-points): 51 s (bands at 51 k-points) and 57 s (bands at 46 k-points) on 16 vCPUs (AMD EPYC).", "r²SCAN+SOC single point with band energies (48 atoms, 12 k-points, bands at 9 k-points): 78 s on 16 vCPUs (AMD EPYC).", "Together these used 70 vCPU-minutes."]}}